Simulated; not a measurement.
{"formula": "NaNpS2", "space_group": "R-3m", "property": "relaxed structure and formation energy", "method": {"name": "r²SCAN", "program": "dft", "known_error": "On compounds of Pa to Cm in our tests, with or without rVV10, it missed over 50 measured formation enthalpies by 0.07 to 0.08 eV per atom and 147 volumes by 2.2% on average."}, "notes": ["A learned potential took the relaxation's first steps, and DFT finished it. No distortion of lower symmetry was looked for, except any that an order of spins or orbitals brings, so the crystal may be unstable against one.", "In our tests the cohesive energies of Th to Cm missed by up to 1 eV per atom.", "The formation energy is relative to bcc Na, α-Np and orthorhombic S₈.", "A partly filled 5f shell has several states in r²SCAN, and a calculation can end in one that is up to 0.1 eV per atom above the lowest, with another gap and another ranking of the magnetic orders.", "The moments on neptunium are the spins alone, without the orbital moment, which opposes the spin and is usually as large or larger. The real moments on neptunium, and their order, may be quite different, or they may vanish.", "Neptunium has no stable isotope, so this crystal is radioactive.", "r²SCAN can choose the wrong magnetic order, or give one to a crystal that really has none."], "caution": "Some of these results are doubtful; see the notes after them.", "structure": {"cell": {"a": 4.103, "c": 19.813}, "sites": [["Na", "3a", 0, 0, 0], ["Np", "3b", 0, 0, 0.5], ["S", "6c", 0, 0, 0.2442]], "relaxed_in": "r²SCAN", "before_relaxation": {"source": "a calculated one from the Alexandria database", "left_out_as_compressed": true, "compared_with": "the relaxed cell, which is over 3% larger"}}, "values": {"formation_energy_eV_per_atom": -1.932, "cohesive_energy_eV_per_atom": 4.77, "band_gap_eV": 0.29, "gap_is_direct": false, "least_direct_gap_eV": 0.69, "density_g_per_cm3": 5.59, "volume_Å3_per_atom": 24.07, "magnetic_order": "ferromagnetic", "kind_of_order_is_decided_in_this_method": false, "net_moment_μB_per_formula_unit": 4.0, "dimensions_of_bonding": 3, "is_polar": false, "nearest_neighbours_Å": {"Np–S": 2.82, "Na–S": 2.95}, "neighbours": {"Na": "6 S at 2.95 Å [NaS₆ octahedron]", "Np": "6 S at 2.82 Å [NpS₆ octahedron, angles 87 to 93°]", "S": "3 Np at 2.82 Å and 3 Na at 2.95 Å"}}, "notes_on_the_results": {"notes": ["Through its 6 S, Na shares edges with 6 Na and 6 Np, and corners with 6 Np. Through its 6 S, Np shares edges with 6 Na and 6 Np, and corners with 6 Na.", "No energy above the hull was calculated in this method.", "The magnetic order is undecided, since the lowest states are too close to rank with confidence.", "The gap depends on the order: in r²SCAN and on the same k-points, another state, with opposed spins and no net moment, has a gap that is 0.20 eV wider.", "The band gap is indirect, from Γ to the zone-boundary point k = (0, 0.5, 1). Both edges of the gap belong to the majority spin. The least direct gap within one spin lies at the zone-boundary point k = (0, 0.5, 1). r²SCAN puts the filled 5f levels of neptunium too high and the empty ones too low, so the real gap may be much wider than r²SCAN's. Here k is in the reciprocal axes of the conventional cell.", "The f electrons can settle in several states here, and a plain start needn't reach the lowest. So after a first relaxation and search of the magnetic orders, the DFT code searched for it, on coarse settings and with no symmetry imposed. The r²SCAN structure and order were then found again, starting from that search's orbitals, which have less symmetry than the structure that is given, as the final ones may. A lower state may still exist, as in a larger cell. Each search of the orbitals was also tried with a negligible U, of 10⁻⁶ eV, which can change where it ends. The crystal isn't compared with competing phases, since their orbitals weren't searched in that way. The ground state wasn't run with spin–orbit coupling."]}, "run_times": {"relaxation_and_ground_state": ["The learned potential PET-OMat, first guess at the structure, which DFT may not use (4 atoms): 8 s on 4 vCPUs (Intel Xeon).", "r²SCAN single point, 28 runs (spin-polarised): from 12 s (4 atoms, 108 k-points, light settings) to 11 min (8 atoms, 98 k-points) on 4 vCPUs, summing to 63 min.", "r²SCAN single point, 9 runs (spin-polarised): from 24 s (8 atoms, 196 k-points, light settings) to 3.8 min (8 atoms, 256 k-points) on 16 vCPUs, summing to 10 min.", "r²SCAN relaxation, 3 runs (4 atoms, spin-polarised): from 58 s (500 k-points, 6 steps) to 3.1 min (196 k-points, 6 steps) on 4 vCPUs, summing to 6.2 min.", "r²SCAN relaxation, 3 runs (spin-polarised): from 43 s (8 atoms, 108 k-points, 5 steps) to 2.1 min (8 atoms, 432 k-points, 5 steps) on 16 vCPUs, summing to 4.1 min.", "r²SCAN search for the lowest filling of the orbitals, 6 runs (spin-polarised, light settings): from 19 s to 87 s (both of those: 8 atoms, 12 k-points) on 4 vCPUs (Intel Xeon), summing to 4.3 min.", "r²SCAN single point with band energies, 2 runs (4 atoms, 512 k-points, spin-polarised): 3.6 min (bands at 73 k-points) and 6.0 min (bands at 393 k-points) on 4 vCPUs (Intel Xeon).", "Together these used 9.4 vCPU-hours."]}}